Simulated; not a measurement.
{"formula": "CaAl2C2", "space_group": "P-3m1", "property": "band gap", "method": {"name": "HSE06, without phonons or spin–orbit coupling, but for the values that name the coupling", "program": "dft", "known_error": "In our tests on 150 semiconductors to which it gave 1 to 4 eV, HSE06 missed the measured gap by 0.3 eV on average, and was up to about 1 eV too narrow in ionic ones."}, "notes": ["HSE06's band edges were sought on its k-mesh, at points where the ground state's bands lie at or near their edges, and where its own levels pointed to a narrower gap. So a place that symmetry doesn't fix is usually taken from those bands, and is only rough.", "Coordinates of k are in the reciprocal axes of the conventional cell."], "structure": {"cell": {"a": 3.461, "c": 6.248}, "sites": [["Ca", "1a", 0, 0, 0], ["Al", "2d", "1/3", "2/3", 0.3651], ["C", "2d", "1/3", "2/3", 0.7108]], "relaxed_in": "r²SCAN", "starting_structure": "a calculated one from the Open Quantum Materials Database"}, "values": {"band_gap_eV": 1.59, "gap_type": "indirect", "valence_top_at": "Γ", "conduction_bottom_at": "M", "least_direct_gap_eV": 2.77, "least_direct_gap_at": "near k = (0.48, 0, 0.21)", "band_gap_with_spin_orbit_eV": 1.59}, "ground_state": {"method": "r²SCAN", "program": "dft", "energy_above_hull_meV_per_atom": 0, "band_gap_eV": 1.12, "magnetic_order": "none"}, "notes_on_the_results": {"notes": ["Spin–orbit coupling doesn't change the gap in r²SCAN on this structure, and so is taken not to change HSE06's."]}, "run_times": {"this_property": ["HSE06 single point with band energies (5 atoms, 288 k-points, bands at 1 k-point): 12 s on 16 vCPUs (AMD EPYC).", "r²SCAN+SOC single point with band energies (5 atoms, 196 k-points, with a search for the band edges over many further k-points): 5 s on 16 vCPUs (AMD EPYC).", "Together these used 4.5 vCPU-minutes.", "Of these, the runs added for a study of the band edges with spin–orbit coupling (methods run: r²SCAN+SOC) used 80 vCPU-seconds.", "A calculation may also rest on runs that weren't added for it."]}}